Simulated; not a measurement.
{"formula": "C16H16N4O", "space_group": "P-1", "property": "spin–orbit splittings at the band edges", "method": {"name": "r²SCAN with spin–orbit coupling", "program": "dft", "known_error": "In our tests on 11 semiconductors with no atom heavier than tellurium, r²SCAN's split-off energies were typically 5% under the measured ones (in Carrier and Wei, arXiv:cond-mat/0403409), while its gaps are usually too narrow, and its spin splittings have had only one test against measurement (Sakano et al., arXiv:1205.3005)."}, "notes": ["The bands, and so the gap, were made self-consistent with spin–orbit coupling, with no atom moved.", "The crystal has an inversion, which with time reversal keeps every level twofold, so no band's spins are split.", "Coordinates of k are in the reciprocal axes of the conventional cell.", "The remaining notes are on the crystal's structure and ground state.", "In a crystal of molecules, the gap in r²SCAN+rVV10 was typically 35 to 45% narrower than by G₀W₀ in our tests."], "structure": {"cell": {"a": 7.341, "b": 7.047, "c": 13.441, "alpha": 80.68, "beta": 81.97, "gamma": 86.29}, "sites": [["C", "2i", 0.0515, 0.2287, 0.0128], ["C", "2i", 0.0758, 0.2927, 0.6673], ["C", "2i", 0.1223, 0.7193, 0.0156], ["C", "2i", 0.14, 0.3823, 0.7399], ["C", "2i", 0.1327, 0.3544, 0.5649], ["C", "2i", 0.1814, 0.2556, 0.9216], ["C", "2i", 0.1994, 0.0938, 0.3258], ["C", "2i", 0.239, 0.0901, 0.1315], ["C", "2i", 0.2444, 0.5695, 0.1771], ["C", "2i", 0.2658, 0.5274, 0.7108], ["C", "2i", 0.2562, 0.5009, 0.535], ["C", "2i", 0.2858, 0.0471, 0.2329], ["C", "2i", 0.3085, 0.0098, 0.401], ["C", "2i", 0.3019, 0.7196, 0.9502], ["C", "2i", 0.3242, 0.5855, 0.6081], ["C", "2i", 0.4587, 0.9153, 0.3527], ["H", "2i", -0.0173, 0.1758, 0.691], ["H", "2i", 0.0713, 0.1774, 0.3358], ["H", "2i", 0.0795, 0.2878, 0.5084], ["H", "2i", 0.2111, 0.4198, 0.2032], ["H", "2i", 0.2548, 0.6412, 0.2419], ["H", "2i", 0.2823, 0.0157, 0.4815], ["H", "2i", 0.3142, 0.5953, 0.7682], ["H", "2i", 0.2853, 0.8027, 0.8761], ["H", "2i", 0.299, 0.5502, 0.455], ["H", "2i", 0.3436, 0.0499, 0.0714], ["H", "2i", 0.3505, 0.5726, 0.9403], ["H", "2i", 0.3763, 0.5777, 0.1287], ["H", "2i", 0.4213, 0.6993, 0.5857], ["H", "2i", 0.4074, 0.7824, 0.9829], ["H", "2i", 0.4271, 0.1674, 0.6171], ["H", "2i", 0.4694, 0.1225, 0.8021], ["O", "2i", 0.3529, 0.2281, 0.9066], ["N", "2i", 0.0772, 0.3271, 0.8442], ["N", "2i", 0.0831, 0.1741, 0.1121], ["N", "2i", 0.1075, 0.6669, 0.1171], ["N", "2i", 0.4444, 0.9402, 0.2519]], "relaxed_in": "r²SCAN+rVV10", "starting_structure": "a measured one from the Crystallography Open Database"}, "values": {"r²SCAN_gap_without_the_coupling_eV": 2.36, "r²SCAN_gap_with_the_coupling_eV": 2.36, "valence_top_at": "Γ", "conduction_bottom_at": "zone-boundary point k = (0, 0.5, 0.5)", "valence_spin_splitting_meV": 0, "valence_spin_splitting_coefficient_α_eV_Å": 0, "conduction_spin_splitting_meV": 0, "conduction_spin_splitting_coefficient_α_eV_Å": 0}, "ground_state": {"method": "r²SCAN+rVV10", "program": "dft", "energy_above_hull_meV_per_atom": 218, "magnetic_order": "none"}, "notes_on_the_results": {"notes": ["Without the coupling, neither edge is a threefold level that lies clear of the other bands, so no split-off energy is given."]}, "run_times": {"this_property": ["r²SCAN single point, 2 runs (74 atoms): 7 s (18 k-points) and 23 s (72 k-points) on 16 vCPUs (AMD EPYC).", "r²SCAN single point with band energies, 2 runs (74 atoms, 18 k-points): 21 s (bands at 51 k-points) and 32 s (bands at 95 k-points) on 16 vCPUs (AMD EPYC).", "r²SCAN+SOC single point with band energies (74 atoms, 18 k-points, with a search for the band edges over many further k-points): 30 s on 16 vCPUs (AMD EPYC).", "Together these used 30 vCPU-minutes."]}}